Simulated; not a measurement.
{"step": "AlCl3* → AlCl2* + Cl*", "covered_by": "Cl*, 12 in the cell, or 8.2 a nm²", "face": "θ-CuAl₂(001)", "about": "Part of a network of reactions for the thermal atomic layer deposition of CuAl2 on itself. The slab was cut from the crystal at rev-vdW-DF2's lattice (a = 6.044, c = 4.870 Å), and is 7.1 Å thick, with its lowest 55% of atoms held and Al outermost. In rev-vdW-DF2 it had the lowest surface energy of 29 endings of 9 low-index faces that aren't polar, each in its smallest cell, at chemical potentials midway between those of the film's equilibria with its two neighbouring solids. In rev-vdW-DF2's tests of this slab with Cl, CO and an adatom, a finer k-mesh than the energies' moved an energy of adsorption by up to 0.07 eV (5.8%), a wider cell (where the site was the same) by 0.02 eV (1.8%), and more held layers by 0.10 eV (8.0%), where the percentages are of those energies' mean size. The film is taken to be this form of the crystal, though it may grow in another, or be amorphous.", "method": "Plane-wave PAW DFT in our DFT code. rev-vdW-DF2 made the structures and vibrations, from starts that learned potentials proposed, and r²SCAN+rVV10, optB88-vdW and RPBE are single points on those structures. optB88-vdW is close kin to rev-vdW-DF2, so their agreement shows little. RPBE has no dispersion, so it binds large fragments too weakly, to the slab and to each other. A star marks what is adsorbed. Energies are electronic, with no zero-point energy unless they say so. PET-MAD ran with D3 dispersion. The slab is Al64Cu24, with its lowest 48 atoms held, in a cell of 1.46 nm² by 27.5 Å, with a dipole correction. Its k-mesh is 3×3 for structures and 3×3 for energies, which are extrapolated from a Gaussian smearing of 0.2 eV. Each energy had a search for lower electronic states. rev-vdW-DF2's also tested for a magnet, and the other methods have spin only where it found one. In a bond or a structure the slab's atoms are marked (s) and the layer's (l), and z is from the slab's highest atom under the layer alone. Atoms count as bonded within 1.22 times the sum of their covalent radii plus 0.1 Å, and hollows of different stacking aren't told apart. Wavenumbers are with the slab held still, so by the reduced mass the stretch of a bond to one of its atoms is too low, by up to about half where that atom is much the lighter. The layer is held still too, so the stretch of a heavy atom's bond to one of its light atoms can be several times too low. The layer's copies are spectators, and whatever the equation names is added to them. Every structure has that same count, which stay whole on the slab but are arranged anew, and its energy is taken against the layer alone, as its own search arranged it, which needn't be the lowest way. What is added can squeeze the spectators into the rest of a small cell, which can cost more than on a wide face at this coverage. Only a metal atom that is added, bare or in a complex, may bond to spectators, and not if one of its ligands is their like. Any other bond to one counts as another species, and so as another step. Whether such a layer would form, or last at a process's temperature, isn't tested here. Each reactant and product is at its lowest found, in a cell of its own with the whole layer. But AlCl3* was sought by landing the free molecule, so a lower form may lie behind a barrier. A path may pass through such a form, and the values still count from the given one.", "the_layer_alone_in_rev-vdW-DF2": {"copies_by_their_bonds": {"Cl to 2 Al": 8, "Cl to 1 Al": 4}, "it_rebuilds_the_face": "It moves atoms of the slab by up to about 0.8 Å."}, "search": "The learned potential PET-MAD began 36 scans and 80 guesses with the bonds half made, tried tops in 64 further arrangements of the spectators, and refined the lowest.", "known_errors": ["Against 15 barriers of small molecules on Ru, Rh, Ir and NiAl, derived from measurements (three are those of functionals that match molecular beams, one of them RPBE), the mean absolute error was 0.41 eV (46% of the mean size) in rev-vdW-DF2, 0.50 (55%) in r²SCAN+rVV10, 0.35 (39%) in optB88-vdW and 0.16 (18%) in RPBE. On average rev-vdW-DF2 put the 7 from the gas 0.56 eV (77%) too low, the 5 splittings on the surface 0.29 eV (31%) too low and the 3 recombinations 0.28 eV (22%) too high. In rev-vdW-DF2, 29 differences between them of over 0.2 eV (0.87 on average) were 58% off, and 86% had the right sign. So rev-vdW-DF2 missed our pass mark (0.2 eV and 25%, with differences under 50% off and 85% right in sign). RPBE met it. Trends between faces are barely tested. No measured case had a halogen, a precursor or a large ligand, or was on Mo or a silicide.", "In all 26 whole reactions that were checked against tabulated enthalpies (of metal halides, carbonyls and RuO₄), all four methods put the way from the gaseous precursor to the film too far uphill, by a mean 1.6 to 1.9 eV a molecule (47% to 57% of the mean size). Their spread doesn't show this error, and how it's shared among the steps is unknown.", "That check is of clean faces. Among spectators only two values were checked, water's binding among O on Ru and CO's barrier to burning among O on Rh (with 0.44 of a layer, against the measured 0.5), and the mean absolute error was 0.18 eV (20% of the mean size) in rev-vdW-DF2, 0.33 (37%) in r²SCAN+rVV10, 0.18 (21%) in optB88-vdW and 0.27 (30%) in RPBE. These are too few for a pass.", "A lower arrangement may exist. A fragment that is no step's reactant has seldom had such a start.", "Of 161 random states and tops on covered faces, a search twice as long from another seed found one lower by over 0.1 eV for 29 (18%), by 1.12 eV at most, and only a higher one for 25. It found one for 1 of the 2 that had none.", "In 14 random cases with no spin in the narrower cells, VASP's r²SCAN+rVV10 gave the saddles' heights over their two ends within 0.008 eV of this program's on average (1.0% of their mean size), and 0.04 eV at worst."], "outcome": "Its barrier is unknown, which doesn't show that the step is slow. At the top that was found, a spectator had reacted or been pushed off, or an atom of the slab had left its site. That may mean that the layer leaves it no room or reacts with it, or only that the search failed.", "doubts": ["Some of these results are doubtful; see the notes after them."], "notes_on_the_results": {"doubts": ["AlCl3*, with the layer, moves an atom of the slab by about 0.77 Å, so it doesn't simply lie on the face as that was cut.", "In rev-vdW-DF2 2 of 6 starts of AlCl3* didn't stay as they were. The lowest of those bonded to a spectator, or changed or pushed off one, 0.29 eV below the given state, which may be short-lived.", "Cl*, with the layer, moves an atom of the slab by about 1.0 Å, so it doesn't simply lie on the face as that was cut."]}, "run_times": ["a search for a fragment's layers with the learned potential PET-MAD (108 atoms): 1,717 s on 16 vCPUs (AMD EPYC).", "anneals by molecular dynamics, and relaxations with a learned potential, and not DFT (100 atoms): 121 s on one shared H100.", "relaxations with a learned potential, and not DFT (100 atoms): 1 s on one shared H100.", "rev-vdW-DF2 relaxation of a slab in our DFT code, 4 runs (100 atoms): 139 to 292 s each on 16 vCPUs (AMD EPYC).", "rev-vdW-DF2 single point on a slab in our DFT code, with a search for lower electronic states, 4 runs (100 to 104 atoms): 91 to 635 s each on 16 vCPUs (AMD EPYC, Intel Xeon).", "a search for a fragment's poses with the learned potential PET-MAD (92 atoms): 775 s on 16 vCPUs (AMD EPYC).", "a search for a step's saddles with the learned potential PET-MAD, 2 runs (92 to 104 atoms): 676 to 1,192 s each on 16 vCPUs (AMD EPYC, Intel Xeon).", "a search for a fragment's poses among spectators with the learned potential PET-MAD (104 atoms): 968 s on 16 vCPUs (Intel Xeon).", "rev-vdW-DF2 search for a saddle and its ends in our DFT code, with the learned potential PET-MAD choosing the steps (104 atoms): 841 s on 16 vCPUs (AMD EPYC).", "r²SCAN+rVV10 single point on a slab in our DFT code, with a search for lower electronic states, 2 runs (100 to 104 atoms): 115 to 444 s each on 16 vCPUs (AMD EPYC, Intel Xeon).", "optB88-vdW single point on a slab in our DFT code, with a search for lower electronic states, 2 runs (100 to 104 atoms): 48 to 49 s each on 16 vCPUs (AMD EPYC).", "RPBE single point on a slab in our DFT code, with a search for lower electronic states, 2 runs (100 to 104 atoms): 34 to 49 s each on 16 vCPUs (AMD EPYC, Intel Xeon).", "rev-vdW-DF2 force constants of an adsorbate by finite differences in our DFT code (104 atoms): 932 s on 16 vCPUs (Intel Xeon)."]}